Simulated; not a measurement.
{"material": "amorphous SiO₂/largely crystalline HfO₂ with an oxide layer of Ga, at 10.9×10¹⁴ cations/cm²", "family": "thinner and thicker dipole layers between amorphous silica and largely crystalline hafnia", "design": {"dopant": "Ga", "codopant": null, "share": 50, "cations": 12}, "added_cations_1e14_per_cm2": {"Ga": 10.88}, "method": "Learned potentials made this structure. NEP89 quenched the two films, and PET-MAD relaxed them, and then, with every mass set to 25 u, melted the middle of the stack at 5000 K, held it at 3200 K for 4.5 ps, cooled it to 1400 K in 9 ps and then to 100 K, and relaxed it. r²SCAN at 500 eV (PAW, Γ point, dipole correction) then relaxed it for up to 12 steps, towards 0.12 eV/Å. Atoms tagged 0 stayed where the potentials put them, and those tagged 2 moved as one body. The undoped stacks' and crystalline oxides' values were calculated beforehand in the DFT code, with the same PAW files. A threshold shift is the vacuum step of a blank, which is the same stack with a layer of HfO₂, less this stack's. The blank's layer has as many cations as this one. What HSE06 adds to the blank is taken from a blank with eight. No cell was tested for whether bonds still join the silica to the hafnia.", "check_against_measurements": "At this dose the method failed its check. With La, Al and Y, mean shifts from the blank were 0.37 V off, where predicting no shift gives 0.29, though the three came out in the measured order. From the stack with no layer, which wasn't the check's zero, they were 0.20 V off. The measured values were interpolated or scaled from other doses, and the other elements and quantities are unchecked at this one. No measured shift was compared for Ga.", "limits": "There is no silicon channel, gate metal or fixed charge, and the layer was put at the interface by hand. The potentials have no explicit long-range electrostatics. PET-MAD's energies favour large dipoles more than r²SCAN's do, so it probably exaggerates differences between layers. The slab's free faces can set its gap. The melt's height is fixed by an assumed volume for each oxide, which the added thickness mostly repeats.", "note": "This is one small glass. Its step scatters from glass to glass by 0.6 to 1.2 V, depending on the layer, so only the mean of many is a prediction. A state's shares are as the DFT code divides it among the atoms, and another division would give other shares.", "zero_of_the_shifts": "The blank only adds HfO₂ to HfO₂, which should shift nothing, yet its vacuum step lies 0.41 ± 0.05 V from that of the stack with no layer, for an unknown cause. So the zero of these shifts is unsure by about that much, and those from the blank were mostly more negative than the measured ones.", "threshold_shift_of_all_cells_V": {"mean": 0.132, "standard_error": 0.076, "cells": 128, "mean_from_the_stack_with_no_layer": 0.542}, "r2SCAN": {"vacuum_step_hafnia_less_silica_eV": 0.316, "slab_gap_eV": 2.616, "highest_filled_state_shares": {"O": 0.95, "Si": 0.0, "Hf": 0.05, "Ga": 0.0}, "lowest_empty_state_shares": {"O": 0.56, "Si": 0.04, "Hf": 0.05, "Ga": 0.35}, "threshold_shift_V": -1.724, "largest_force_left_eV_per_angstrom": 0.101, "dopants": {"Ga": {"effective_coordination_number": 4.24, "oxygen_bond_angstrom": 1.89, "share_of_its_oxygens_on_Si": 0.27, "share_of_its_oxygens_on_Hf": 0.68}}, "Si_O_Si_bridges": 42, "oxygens_on_one_Si": 12, "O_O_bonds": 0}, "structure_from_the_learned_potentials": {"cell_angstrom": [10.5, 10.5, 30.0], "elements": "O O Si O O O O O O O Si O O O Si Si O O Si Si O O Si Si O O Si O Si Si O Si Si Si Si Si O Si Si O Si O Si O O O O O Si O O O O O O Si O O O O O O O Si O O Si O O O O O Hf O O Hf O O O O O Hf Hf Hf O Hf O O O O Hf O O O Hf O O Hf Hf O O O O O O O Hf O O O Hf Hf Hf O O O O O O O O Hf O O O Hf Hf Hf O Hf O Hf O O Hf O O O O Hf Hf Hf O O Ga O Ga Ga O Ga O Ga O O O O O O O Ga O Ga Ga O Ga Ga O O Ga O O O O Ga", "tags": "010111010010110100001001011111000111000000000101000011110111110111111000211212212211112222212211112211211212211121122121221121121222211211221221111111111111111111111111111111", "positions_angstrom": [[8.918, 8.432, 8.479], [3.071, 0.732, 11.976], [9.775, 1.052, 7.245], [7.83, 10.27, 10.141], [10.131, 9.499, 10.689], [5.542, 0.64, 11.134], [4.837, 8.443, 8.077], [5.968, 9.248, 17.414], [6.283, 1.078, 8.693], [0.777, 1.049, 6.658], [5.62, 8.262, 12.846], [5.702, 6.305, 5.649], [0.56, 1.128, 11.923], [4.836, 6.72, 10.055], [7.134, 6.383, 6.521], [7.862, 9.813, 13.93], [3.78, 4.45, 5.394], [2.109, 9.531, 5.533], [1.842, 8.138, 6.374], [5.511, 2.351, 8.047], [9.036, 0.249, 13.076], [2.535, 3.349, 7.347], [4.111, 5.93, 6.044], [7.93, 3.969, 10.52], [6.579, 3.515, 7.824], [0.519, 9.056, 12.989], [1.967, 1.747, 11.379], [7.332, 5.611, 14.519], [10.338, 10.195, 12.126], [9.218, 9.897, 9.412], [4.159, 5.885, 7.668], [8.142, 3.76, 7.546], [2.794, 3.078, 8.916], [7.369, 4.038, 15.091], [2.562, 4.652, 11.367], [0.729, 7.845, 14.052], [8.94, 2.442, 6.946], [2.239, 0.499, 6.231], [9.228, 8.556, 6.888], [8.087, 7.658, 6.119], [5.133, 6.892, 8.512], [8.111, 5.044, 6.521], [3.501, 2.99, 6.083], [4.367, 2.756, 9.116], [4.866, 2.257, 6.573], [2.274, 3.181, 12.042], [2.849, 6.98, 5.726], [6.486, 4.736, 10.668], [3.508, 9.333, 8.406], [3.264, 0.193, 7.512], [6.653, 6.576, 8.063], [2.259, 8.384, 7.943], [6.795, 9.363, 12.801], [8.903, 4.607, 11.602], [1.387, 5.617, 11.855], [4.174, 10.308, 11.272], [0.204, 7.961, 6.431], [2.518, 4.449, 9.754], [7.544, 2.372, 10.72], [6.051, 6.818, 12.275], [4.358, 8.97, 12.148], [3.507, 0.006, 18.85], [8.663, 4.085, 9.057], [6.816, 1.016, 10.22], [3.502, 9.796, 9.915], [10.186, 6.545, 13.802], [5.39, 5.762, 11.227], [1.984, 1.92, 9.754], [8.325, 3.978, 16.368], [9.102, 10.183, 6.636], [2.8, 1.732, 5.3], [9.939, 0.973, 8.865], [10.372, 8.03, 24.273], [3.825, 7.914, 18.927], [8.266, 3.094, 20.259], [6.872, 2.782, 24.275], [5.563, 2.99, 20.611], [1.625, 4.076, 24.647], [3.372, 1.307, 22.886], [1.399, 4.914, 21.024], [10.37, 9.282, 22.689], [3.372, 2.781, 24.273], [5.243, 6.175, 15.53], [7.403, 7.724, 18.283], [7.813, 2.898, 14.052], [1.67, 1.083, 19.375], [8.622, 1.637, 24.7], [3.372, 6.558, 22.888], [6.873, 6.557, 22.887], [8.621, 9.326, 24.647], [8.622, 5.445, 23.175], [8.497, 0.004, 21.017], [10.373, 6.56, 22.884], [1.621, 1.635, 24.698], [10.356, 8.556, 17.431], [7.375, 0.352, 15.03], [0.839, 10.369, 17.784], [8.736, 1.371, 19.558], [3.372, 8.031, 24.274], [5.122, 1.635, 24.699], [9.09, 6.735, 16.781], [5.365, 1.556, 17.19], [10.372, 1.308, 22.887], [1.966, 2.326, 17.647], [8.823, 5.349, 21.107], [5.123, 6.885, 24.699], [3.52, 4.177, 20.443], [6.871, 9.281, 22.691], [10.371, 4.032, 22.693], [8.65, 1.513, 17.616], [4.954, 1.588, 19.379], [4.23, 3.147, 16.579], [6.874, 8.03, 24.274], [3.038, 2.236, 20.268], [1.303, 7.235, 18.001], [5.118, 4.076, 24.648], [8.619, 4.077, 24.649], [0.135, 2.189, 20.011], [6.872, 1.308, 22.888], [5.035, 10.426, 21.008], [8.624, 6.885, 24.7], [5.122, 0.195, 23.174], [5.04, 5.436, 20.992], [1.782, 10.37, 20.935], [3.372, 4.031, 22.689], [3.275, 9.065, 20.587], [6.903, 4.59, 20.568], [1.621, 0.195, 23.172], [7.418, 5.56, 18.847], [5.122, 5.445, 23.175], [5.121, 9.325, 24.648], [8.621, 0.196, 23.174], [6.872, 4.03, 22.691], [0.022, 3.502, 13.578], [0.635, 6.557, 19.833], [1.62, 9.326, 24.645], [9.548, 7.638, 19.159], [2.424, 5.158, 18.865], [3.372, 9.28, 22.69], [10.372, 2.781, 24.275], [7.115, 0.396, 17.037], [1.621, 5.446, 23.175], [1.621, 6.885, 24.7], [2.849, 2.397, 15.267], [3.302, 8.592, 14.924], [3.093, 10.078, 16.003], [8.783, 5.092, 17.702], [1.694, 0.861, 16.297], [3.772, 5.181, 16.51], [4.158, 9.219, 17.569], [4.367, 3.485, 18.531], [10.093, 3.896, 20.781], [6.625, 8.134, 19.975], [0.447, 8.442, 15.52], [6.777, 0.657, 19.22], [2.292, 7.488, 13.934], [8.412, 8.469, 14.533], [1.875, 7.674, 20.76], [4.063, 5.083, 11.875], [9.394, 2.031, 14.072], [8.471, 9.337, 17.518], [1.262, 4.078, 17.792], [10.333, 5.045, 12.573], [5.065, 7.956, 14.346], [3.061, 6.57, 17.787], [6.812, 9.72, 20.773], [10.264, 4.668, 18.777], [0.315, 1.539, 15.192], [8.695, 6.764, 14.996], [0.913, 4.576, 16.113], [5.742, 3.998, 15.425], [3.812, 7.629, 16.416], [6.366, 6.707, 16.864], [1.25, 3.26, 14.937]]}, "structure_after_r2SCAN": {"cell_angstrom": [10.5, 10.5, 30.0], "elements": "O O Si O O O O O O O Si O O O Si Si O O Si Si O O Si Si O O Si O Si Si O Si Si Si Si Si O Si Si O Si O Si O O O O O Si O O O O O O Si O O O O O O O Si O O Si O O O O O Hf O O Hf O O O O O Hf Hf Hf O Hf O O O O Hf O O O Hf O O Hf Hf O O O O O O O Hf O O O Hf Hf Hf O O O O O O O O Hf O O O Hf Hf Hf O Hf O Hf O O Hf O O O O Hf Hf Hf O O Ga O Ga Ga O Ga O Ga O O O O O O O Ga O Ga Ga O Ga Ga O O Ga O O O O Ga", "tags": "010111010010110100001001011111000111000000000101000011110111110111111000211212212211112222212211112211211212211121122121221121121222211211221221111111111111111111111111111111", "positions_angstrom": [[8.918, 8.432, 8.479], [3.176, 0.668, 11.978], [9.775, 1.052, 7.245], [7.861, 10.237, 10.131], [10.177, 9.427, 10.687], [5.612, 0.538, 11.14], [4.837, 8.443, 8.077], [6.188, 8.954, 17.562], [6.283, 1.078, 8.693], [0.777, 1.049, 6.658], [5.695, 8.179, 12.979], [5.702, 6.305, 5.649], [0.688, 0.954, 11.944], [4.903, 6.68, 10.062], [7.134, 6.383, 6.521], [8.05, 9.621, 14.07], [3.78, 4.45, 5.394], [2.109, 9.531, 5.533], [1.842, 8.138, 6.374], [5.511, 2.351, 8.047], [9.196, 0.03, 13.162], [2.535, 3.349, 7.347], [4.111, 5.93, 6.044], [8.02, 3.911, 10.56], [6.579, 3.515, 7.824], [0.617, 8.822, 12.984], [2.048, 1.65, 11.379], [7.485, 5.376, 14.628], [10.459, 10.023, 12.167], [9.259, 9.877, 9.435], [4.159, 5.885, 7.668], [8.142, 3.76, 7.546], [2.794, 3.078, 8.916], [7.527, 3.8, 15.193], [2.635, 4.572, 11.402], [0.844, 7.659, 14.118], [8.94, 2.442, 6.946], [2.239, 0.499, 6.231], [9.228, 8.556, 6.888], [8.087, 7.658, 6.119], [5.133, 6.892, 8.512], [8.111, 5.044, 6.521], [3.501, 2.99, 6.083], [4.367, 2.756, 9.116], [4.866, 2.257, 6.573], [2.367, 3.082, 12.04], [2.849, 6.98, 5.726], [6.612, 4.734, 10.724], [3.508, 9.333, 8.406], [3.264, 0.193, 7.512], [6.653, 6.576, 8.063], [2.259, 8.384, 7.943], [6.834, 9.321, 13.04], [9.074, 4.401, 11.642], [1.462, 5.485, 11.968], [4.252, 10.201, 11.308], [0.204, 7.961, 6.431], [2.52, 4.428, 9.778], [7.567, 2.33, 10.706], [6.137, 6.784, 12.295], [4.459, 8.894, 12.224], [3.741, -0.321, 19.028], [8.663, 4.085, 9.057], [6.845, 0.979, 10.213], [3.552, 9.716, 9.941], [10.328, 6.328, 13.916], [5.476, 5.736, 11.243], [2.022, 1.879, 9.75], [8.506, 3.69, 16.454], [9.102, 10.183, 6.636], [2.8, 1.732, 5.3], [9.939, 0.973, 8.865], [10.598, 7.646, 24.475], [4.06, 7.581, 19.092], [8.482, 2.744, 20.498], [7.097, 2.398, 24.478], [5.802, 2.674, 20.745], [1.85, 3.692, 24.85], [3.598, 0.923, 23.088], [1.605, 4.544, 21.201], [10.596, 8.898, 22.892], [3.598, 2.397, 24.476], [5.424, 5.929, 15.67], [7.637, 7.376, 18.452], [7.971, 2.689, 14.119], [1.914, 0.74, 19.581], [8.848, 1.253, 24.902], [3.598, 6.174, 23.09], [7.099, 6.173, 23.09], [8.846, 8.942, 24.85], [8.848, 5.061, 23.377], [8.72, -0.356, 21.212], [10.599, 6.176, 23.086], [1.847, 1.251, 24.9], [10.584, 8.243, 17.57], [7.801, 0.179, 15.243], [1.053, 10.048, 17.964], [8.974, 1.043, 19.791], [3.598, 7.647, 24.477], [5.347, 1.251, 24.901], [9.3, 6.425, 16.891], [5.619, 1.278, 17.35], [10.597, 0.924, 23.089], [2.193, 1.996, 17.836], [9.076, 5.002, 21.288], [5.348, 6.501, 24.902], [3.752, 3.835, 20.63], [7.097, 8.897, 22.893], [10.597, 3.648, 22.895], [8.904, 1.204, 17.849], [5.19, 1.268, 19.528], [4.447, 2.855, 16.746], [7.099, 7.646, 24.477], [3.283, 1.885, 20.454], [1.52, 6.914, 18.141], [5.344, 3.692, 24.85], [8.844, 3.693, 24.852], [0.383, 1.848, 20.22], [7.098, 0.924, 23.09], [5.269, 10.043, 21.194], [8.85, 6.501, 24.902], [5.348, -0.189, 23.377], [5.267, 5.086, 21.185], [2.019, 9.999, 21.112], [3.597, 3.647, 22.892], [3.506, 8.701, 20.792], [7.148, 4.271, 20.75], [1.846, -0.188, 23.374], [7.666, 5.206, 18.985], [5.347, 5.062, 23.377], [5.347, 8.941, 24.85], [8.846, -0.188, 23.377], [7.097, 3.646, 22.894], [0.162, 3.271, 13.758], [0.852, 6.206, 19.993], [1.846, 8.942, 24.848], [9.77, 7.292, 19.279], [2.634, 4.847, 19.057], [3.598, 8.896, 22.892], [10.598, 2.397, 24.478], [7.374, 0.096, 17.252], [1.847, 5.062, 23.377], [1.846, 6.501, 24.902], [3.038, 2.149, 15.432], [3.412, 8.334, 15.114], [3.261, 9.822, 16.172], [9.031, 4.759, 17.816], [1.871, 0.588, 16.489], [4.007, 4.903, 16.706], [4.386, 8.903, 17.753], [4.55, 3.162, 18.696], [10.338, 3.547, 20.993], [6.884, 7.787, 20.147], [0.562, 8.25, 15.598], [7.012, 0.328, 19.405], [2.414, 7.319, 14.032], [8.51, 8.2, 14.568], [2.108, 7.301, 20.922], [4.154, 5.007, 11.851], [9.517, 1.778, 14.323], [8.692, 9.0, 17.674], [1.495, 3.749, 17.982], [10.459, 4.798, 12.717], [5.16, 7.746, 14.451], [3.283, 6.253, 17.965], [7.044, 9.354, 20.986], [10.479, 4.325, 18.932], [0.491, 1.277, 15.35], [8.852, 6.528, 15.124], [1.112, 4.269, 16.314], [5.916, 3.74, 15.551], [3.984, 7.349, 16.562], [6.56, 6.415, 17.002], [1.42, 2.985, 15.101]]}, "run_times": ["melt and quench of 2 cells with the learned potential PET-MAD, 64 runs (174 atoms): 2,351 to 6,699 s each on 4 vCPUs (AMD EPYC, Intel Xeon).", "r²SCAN relaxation, 128 runs (174 atoms): 99 to 1,350 s each on 16 vCPUs (AMD EPYC, Intel Xeon).", "HSE06 single point, 4 runs (174 atoms): 418 to 975 s each on 16 vCPUs (AMD EPYC, Intel Xeon)."]}